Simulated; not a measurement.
{"formula": "Pb4Zr3TiO12", "space_group": "I4mm", "property": "point defect", "of": {"defect": "O vacancy", "site": ["O", "8d", 0.2405, 0, 0.8204]}, "method": {"name": "HSE06 supercell at one k-point, with the atoms relaxed from where r²SCAN left them after a search in PBEsol, and corrected for its size", "program": "VASP 6.6.1, with our DFT code for the band gap and the permittivities, and pydefect 0.10.1 for the correction", "known_error": "Seven anion vacancies' levels were 0.5 eV from measured ones on average; those tests had no relaxation in the hybrid."}, "notes": ["An element's sites are numbered in the order in which the structure lists them.", "The remaining notes are on the crystal's structure and ground state.", "The gap in r²SCAN is typically 20 to 30% too narrow, by our tests.", "With spin–orbit coupling a gap in r²SCAN is usually too narrow, so it needn't be nearer the real one than the gap without."], "caution": "Some of these results are doubtful; see the notes after them.", "structure": {"cell": {"a": 8.148, "c": 8.56}, "sites": [["Pb", "8c", 0.2385, 0.2385, 0], ["Zr", "2a", 0, 0, 0.2901], ["Zr", "4b", 0, 0.5, 0.2836], ["Ti", "2a", 0, 0, 0.774], ["O", "2a", 0, 0, 0.0598], ["O", "2a", 0, 0, 0.57], ["O", "4b", 0, 0.5, 0.0535], ["O", "8d", 0.2405, 0, 0.8204], ["O", "8d", 0.2511, 0, 0.3276]], "relaxed_in": "r²SCAN", "starting_structure": "an ordered model of a disordered alloy, made by putting other elements into a structure from the Materials Project or the Crystallography Open Database and relaxing it with the learned potential PET-OMat"}, "values": {"stable_charges": null, "transition_levels": null}, "ground_state": {"method": "r²SCAN", "program": "our DFT code", "energy_above_hull_meV_per_atom": 40, "magnetic_order": "none"}, "notes_on_the_results": {"notes": ["The perfect crystal gains by a distortion that a defect or a carrier set off in the larger supercell, so it is probably unstable at 0 K, and these numbers are for the undistorted form.", "Charges from +2 to 0 were calculated, in a supercell of 80 atoms whose images lie 11.5 Å apart. There, at one mean-value k-point, away from Γ, VASP relaxed 36 defect structures with PBEsol, and then, with r²SCAN, the best at each charge that the defect held. A relaxation stops, often at its first step in the second functional, once it is predicted to gain under 4 meV more in the first or 8 meV in the second, and that gain is counted. One that runs out of steps may have up to 50 meV left. The size correction (after Kumagai and Oba) uses a static permittivity taken as 22 to over 200 by axis. In our DFT code's perturbation theory with r²SCAN a polar vibration is imaginary, at 60i cm⁻¹, so the crystal has no static permittivity of its own, and that vibration is taken as real and very soft. Each of three sites of O had its own search through the charges. The numbers here are for the site O4, on which the defect costs least in r²SCAN, to within 0.1 eV, in mid-gap. Of the five sites that O has, only three were calculated.", "VASP then relaxed the perfect cell and four of the defect's structures in HSE06, on the same lattice. The perfect cell's atoms moved by up to 0.02 Å, which gained 0.07 eV, and the defect's structures were given the same moves beforehand. The valence-band top is the perfect cell's highest level, moved by r²SCAN's step from its k-point to the true top. The gap of 3.27 eV is HSE06's by our DFT code on r²SCAN's structure, less the 0.01 eV by which relaxing narrowed it at the cell's k-point. These values leave out spin–orbit coupling, which narrows the ground state's gap by 0.27 eV.", "With r²SCAN, VASP also ran the states that are stable or nearly so in a larger supercell, of 160 atoms whose images lie 14.4 Å apart, but at a charge of +2, a distortion arises there by which the perfect crystal itself gains 0.27 eV. So they all keep the first cell's energies, of which that state's is less sure than usual.", "Its levels in HSE06 aren't settled, since the perfect crystal itself gains 0.23 eV in that hybrid, on r²SCAN's lattice, by the distortion that the defect sets off.", "Counting from the valence-band top, the study from r²SCAN's energies, in HSE06's gap of 3.28 eV on r²SCAN's structure, has (+2/0) at 2.67 eV.", "These further numbers aren't settled. By HSE06's own states, at +2, +1 and 0, (+2/0) lies 0.53 eV below the conduction-band bottom, and the metastable (+2/+1) lies 0.33 eV below the conduction-band bottom.", "The remaining notes are on the crystal's structure and ground state.", "Another structure of this formula, one from the Materials Project in space group Pm, lies 9 meV per atom below the crystal."]}, "run_times": {"this_property": ["Our DFT code, r²SCAN single point (20 atoms, 32 k-points): 7 s on 4 vCPUs (AMD EPYC).", "Our DFT code, HSE06 single point with band energies (20 atoms, 32 k-points, bands at 1 k-point): 68 s on 16 vCPUs (AMD EPYC).", "Our DFT code, r²SCAN single point with band energies (20 atoms, 4×4×4 k-mesh, bands at 4 k-points): 10 s on 4 vCPUs (AMD EPYC).", "Our DFT code, r²SCAN DFPT Γ-point phonons, permittivity and Born charges with their ground state (20 atoms, 4×4×4 k-mesh, further k-points of its own for the field's response): 80 s on 16 vCPUs (AMD EPYC).", "pydefect, finite-size charge corrections, 61 runs: 2 to 9 s each on 4 vCPUs, summing to 3.2 min.", "Its runs, timed or not, include those on the perfect crystal, and the semilocal search for the defect's structures."]}}